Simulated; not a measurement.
{"formula": "Ag2ScTe3", "space_group": "C2/m", "property": "electric field gradients and quadrupole couplings", "method": {"name": "r²SCAN+rVV10", "program": "dft", "known_error": "In our tests on 74 crystals, 83 quadrupole couplings of various elements lay typically 10% from the measured ones, and within 25% four times in five, though small ones can be far off."}, "notes": ["The gradients are for atoms at rest. Vzz is the tensor's principal value of largest size. A coupling is the size of eQVzz/h, for the isotope's tabulated quadrupole moment Q (Stone, IAEA, INDC(NDS)-0833, 2021). A site's number counts its element's sites in the structure's order.", "Spin–orbit coupling is left out, which can move the gradients at and beside Te. In our tests it moved some heavy elements' by next to nothing, and Bi's in Bi₂Se₃ by over half."], "caution": "Some of these results are doubtful; see the notes after them.", "values": {"sites": {"Ag1": {"Vzz_1e21_V_per_m2": 3.11, "asymmetry": 0.25}, "Ag2": {"Vzz_1e21_V_per_m2": -6.46, "asymmetry": 0.32}, "Sc": {"Vzz_1e21_V_per_m2": -1.37, "asymmetry": 0.51, "Vzz_axis": "towards a neighbouring Ag", "isotope": "45Sc", "quadrupole_coupling_size_MHz": 7.28, "highest_NQR_line_MHz": 1.52}, "Te1": {"Vzz_1e21_V_per_m2": 16.8, "asymmetry": 0.6}, "Te2": {"Vzz_1e21_V_per_m2": -14.8, "asymmetry": 0.9}, "Te3": {"Vzz_1e21_V_per_m2": 27.7, "asymmetry": 0.78}}}, "structure": {"cell": {"a": 21.34, "b": 4.077, "c": 7.571, "beta": 92.98}, "sites": [["Ag", "4i", 0.0381, 0, 0.1602], ["Ag", "4i", 0.2942, 0, 0.5519], ["Sc", "4i", 0.3484, 0, 0.9426], ["Te", "4i", 0.0942, 0, 0.835], ["Te", "4i", 0.2448, 0, 0.2031], ["Te", "4i", 0.4209, 0, 0.6212]], "relaxed_in": "r²SCAN+rVV10", "starting_structure": "a guess, made by putting other elements into a known structure and scaling its cell"}, "ground_state": {"method": "r²SCAN+rVV10", "program": "dft", "energy_above_hull_meV_per_atom": 54, "magnetic_order": "none"}, "notes_on_the_results": {"notes": ["At Ag1, Ag2, Te1, Te2 and Te3, a coarser mesh of k-points may change the gradient by up to a quarter, or by 0.04 × 10²¹ V/m² where it is small.", "Where the asymmetry is near 1, Vzz's sign and axis say little."]}, "run_times": {"this_property": ["r²SCAN+rVV10 single point with electric field gradients, 2 runs (12 atoms): 18 s (288 k-points) and 26 s (756 k-points) on 16 vCPUs (AMD EPYC)."]}}